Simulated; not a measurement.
{"formula": "TaVWMo", "space_group": "F-43m", "property": "plasma frequency and Fermi velocity", "method": {"name": "r²SCAN", "program": "The DFT code and BoltzTraP2 26.3.1", "known_error": "In our tests on 28 metals, its plasma frequencies missed the measured ones by 13% in the median and were mostly too high, most of all in the magnets Fe and FeSn, at 1.7 and 2.6 times the measured."}, "notes": ["BoltzTraP2 interpolated the bands from 120 irreducible k-points. The sums over the Fermi surface are at 300 K, without spin–orbit coupling. The plasma frequency is Drude's, unscreened. All electrons are taken to have one mean free path λ, which isn't calculated. Correlations that make electrons heavier are left out."], "values": {"plasma_frequency_eV": 7.53, "rms_fermi_velocity_1e5_m_per_s": 6.24, "resistivity_times_mean_free_path_1e-16_ohm_m2": 6.23}, "structure": {"cell": {"a": 6.301}, "sites": [["Ta", "4a", 0, 0, 0], ["V", "4c", 0.25, 0.25, 0.25], ["W", "4d", 0.75, 0.75, 0.75], ["Mo", "4b", 0.5, 0.5, 0.5]], "relaxed_in": "r²SCAN", "starting_structure": "a calculated one from the Open Quantum Materials Database"}, "ground_state": {"method": "r²SCAN", "program": "dft", "energy_above_hull_meV_per_atom": 91, "magnetic_order": "none"}, "notes_on_the_results": {"notes": ["On their own k-mesh, these sums have 0.87 states per eV and atom at the Fermi level."]}, "run_times": {"this_property": ["r²SCAN single point with band energies, 3 runs (4 atoms, 9×9×9 k-mesh): from 4 s (bands at 56 k-points) to 8 s (bands at 320 k-points) on 4 vCPUs (AMD EPYC), summing to 17 s.", "BoltzTraP2, band interpolation and Boltzmann transport, 2 runs (4 atoms, 5 bands): 11 s (120 irreducible k-points) and 14 s (56 irreducible k-points) on 4 vCPUs (AMD EPYC).", "Together these used 2.8 vCPU-minutes."]}}